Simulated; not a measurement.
{"formula": "MgB2C2", "space_group": "Cmce", "property": "spin–orbit splittings at the band edges", "method": {"name": "r²SCAN with spin–orbit coupling", "program": "dft", "known_error": "In our tests on 11 semiconductors with no atom heavier than tellurium, r²SCAN's split-off energies were typically 5% under the measured ones (in Carrier and Wei, arXiv:cond-mat/0403409), while its gaps are usually too narrow, and its spin splittings have had only one test against measurement (Sakano et al., arXiv:1205.3005)."}, "notes": ["The bands, and so the gap, were made self-consistent with spin–orbit coupling, with no atom moved.", "The crystal has an inversion, which with time reversal keeps every level twofold, so no band's spins are split.", "Coordinates of k are in the reciprocal axes of the conventional cell.", "The remaining notes are on the crystal's structure and ground state.", "The gap in r²SCAN is typically 20 to 30% too narrow, by our tests."], "structure": {"cell": {"a": 10.881, "b": 9.429, "c": 7.413}, "sites": [["Mg", "8d", 0.1522, 0, 0], ["Mg", "8f", 0, 0.2211, 0.4893], ["B", "8e", 0.25, 0.0942, 0.25], ["B", "8f", 0, 0.0883, 0.2242], ["B", "16g", 0.1278, 0.1592, 0.7448], ["C", "8e", 0.25, 0.4268, 0.25], ["C", "8f", 0, 0.0795, 0.7697], ["C", "16g", 0.1245, 0.1746, 0.2237]], "relaxed_in": "r²SCAN", "starting_structure": "a calculated one from the Materials Project"}, "values": {"r²SCAN_gap_without_the_coupling_eV": 1.3, "r²SCAN_gap_with_the_coupling_eV": 1.3, "valence_top_at": "Γ", "conduction_bottom_at": "zone-boundary point k = (1, 0, 0)", "valence_spin_splitting_meV": 0, "valence_spin_splitting_coefficient_α_eV_Å": 0, "conduction_spin_splitting_meV": 0, "conduction_spin_splitting_coefficient_α_eV_Å": 0}, "ground_state": {"method": "r²SCAN", "program": "dft", "energy_above_hull_meV_per_atom": 0, "magnetic_order": "none"}, "notes_on_the_results": {"notes": ["Without the coupling, the conduction edge at the zone-boundary point k = (1, 0, 0) has three levels within 117 meV. With it, the second pair of levels there lies 3.9 meV higher than the first, and the third 117 meV higher. The closest fit to one threefold level has a split-off energy of under 1 meV. That doesn't count as a value, since unrelated levels can fit so small an energy by chance.", "Without the coupling, the valence edge isn't a threefold level that lies clear of the other bands, so it gets no split-off energy."]}, "run_times": {"this_property": ["r²SCAN+SOC single point with band energies (40 atoms, 32 k-points, with a search for the band edges over many further k-points): 8.2 min on 16 vCPUs (AMD EPYC)."]}}